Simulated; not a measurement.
{"formula": "Ca3Ag6Ga5", "space_group": "Pmmn", "property": "plasma frequency and Fermi velocity", "method": {"name": "r²SCAN", "program": "The DFT code and BoltzTraP2 26.3.1", "known_error": "In our tests on 28 metals, its plasma frequencies missed the measured ones by 13% in the median and were mostly too high, most of all in the magnets Fe and FeSn, at 1.7 and 2.6 times the measured."}, "notes": ["BoltzTraP2 interpolated the bands from 3223 irreducible k-points. The sums over the Fermi surface are at 300 K, without spin–orbit coupling. The plasma frequency is Drude's, unscreened. All electrons are taken to have one mean free path λ, which isn't calculated. Correlations that make electrons heavier are left out."], "values": {"plasma_frequency_eV": 3.83, "rms_fermi_velocity_1e5_m_per_s": 5.66, "resistivity_times_mean_free_path_1e-16_ohm_m2": 20.0, "lowest_plasma_frequency_eV": 3.25, "highest_plasma_frequency_eV": 4.7, "resistivity_times_mean_free_path_along_best_axis_1e-16_ohm_m2": 13.7, "resistivity_times_mean_free_path_along_worst_axis_1e-16_ohm_m2": 27.6}, "structure": {"origin_choice": 2, "cell": {"a": 4.52, "b": 13.522, "c": 9.168}, "sites": [["Ca", "2a", 0.25, 0.25, 0.2419], ["Ca", "4e", 0.25, 0.5482, 0.2538], ["Ag", "2b", 0.25, 0.75, 0.0676], ["Ag", "2b", 0.25, 0.75, 0.4418], ["Ag", "4e", 0.25, 0.1178, 0.9641], ["Ag", "4e", 0.25, 0.581, 0.6167], ["Ga", "2a", 0.25, 0.25, 0.744], ["Ga", "4e", 0.25, 0.1207, 0.5296], ["Ga", "4e", 0.25, 0.5825, 0.9027]], "relaxed_in": "r²SCAN", "starting_structure": "a calculated one from the Alexandria database"}, "ground_state": {"method": "r²SCAN", "program": "dft", "energy_above_hull_meV_per_atom": 38, "magnetic_order": "none"}, "notes_on_the_results": {"notes": ["The plasma frequency is 4.70 eV along a, 3.36 along b and 3.25 along c, with a root mean square of 3.83. On their own k-mesh, these sums have 0.35 states per eV and atom at the Fermi level.", "The resistivity times λ is 13.7 × 10⁻¹⁶ Ω m² along a, 24.2 along b and 27.6 along c, with a harmonic mean of 20.0."]}, "run_times": {"this_property": ["r²SCAN single point with band energies, 19 runs (28 atoms, 72 k-points): from 52 s (bands at 36 k-points) to 8.2 min (bands at 461 k-points) on 16 vCPUs (Intel Xeon), summing to 91 min.", "BoltzTraP2, band interpolation and Boltzmann transport, 5 runs (28 atoms, 14 bands): from 2 s (36 irreducible k-points) to 12 s (1,197 irreducible k-points) on 4 vCPUs (AMD EPYC), summing to 27 s.", "BoltzTraP2, band interpolation and Boltzmann transport (28 atoms, 14 bands, 3,223 irreducible k-points): 37 s on 32 vCPUs (Intel Xeon).", "Together these used 25 vCPU-hours."]}}